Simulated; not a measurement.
{"formula": "AuIn4S3", "space_group": "Pmmn", "property": "electric field gradients and quadrupole couplings", "method": {"name": "r²SCAN+rVV10", "program": "dft", "known_error": "These runs use's own PAW data, which differ from the ground state's."}, "notes": ["The gradients are for atoms at rest. Vzz is the tensor's principal value of largest size. A coupling is the size of eQVzz/h, for the isotope's tabulated quadrupole moment Q (Stone, IAEA, INDC(NDS)-0833, 2021). A site's number counts its element's sites in the structure's order.", "Spin–orbit coupling is left out, which can move the gradients at and beside Au and In. In our tests it moved some heavy elements' by next to nothing, and Bi's in Bi₂Se₃ by over half."], "caution": "Some of these results are doubtful; see the notes after them.", "structure": {"origin_choice": 2, "cell": {"a": 5.536, "b": 7.83, "c": 8.949}, "sites": [["Au", "2a", 0.25, 0.25, 0.096], ["In", "2a", 0.25, 0.25, 0.7995], ["In", "2b", 0.25, 0.75, 0.9258], ["In", "4e", 0.25, 0.0537, 0.3513], ["S", "2b", 0.25, 0.75, 0.2447], ["S", "4e", 0.25, 0.5127, 0.6306]], "relaxed_in": "r²SCAN+rVV10", "starting_structure": "a calculated one from the Alexandria database"}, "values": {"sites": {"Au": {"Vzz_1e21_V_per_m2": 21.7, "asymmetry": 0.85, "Vzz_axis": "along b", "isotope": "197Au", "quadrupole_coupling_size_MHz": 287, "highest_NQR_line_MHz": 160}, "In1": {"Vzz_1e21_V_per_m2": -16.1, "asymmetry": 0.78, "isotope": "115In", "quadrupole_coupling_size_MHz": 300, "highest_NQR_line_MHz": 47.5}, "In2": {"Vzz_1e21_V_per_m2": -21.7, "asymmetry": 0.32, "isotope": "115In", "quadrupole_coupling_size_MHz": 405, "highest_NQR_line_MHz": 66.9}, "In3": {"Vzz_1e21_V_per_m2": -12.1, "asymmetry": 0.85, "isotope": "115In", "quadrupole_coupling_size_MHz": 227, "highest_NQR_line_MHz": 35.5}, "S1": {"Vzz_1e21_V_per_m2": 6.84, "asymmetry": 0.19, "isotope": "33S", "quadrupole_coupling_size_MHz": 11.5, "highest_NQR_line_MHz": 5.77}, "S2": {"Vzz_1e21_V_per_m2": 4.27, "asymmetry": 0.29, "isotope": "33S", "quadrupole_coupling_size_MHz": 7.16, "highest_NQR_line_MHz": 3.63}}}, "ground_state": {"method": "r²SCAN+rVV10", "program": "dft", "energy_above_hull_meV_per_atom": 122, "magnetic_order": "none"}, "notes_on_the_results": {"notes": ["By Löwdin's projections in the DFT code, Au's d orbitals hold 9.64 electrons, and dxy + dx²−y² − (dxz + dyz)/2 − dz² is −0.09, with z along the axis of Vzz. These counts move charge from anions to cations, so they compare only between sites with like neighbours, and to about 0.03 electron. A positive imbalance makes Vzz more positive, but uneven p orbitals, which aren't counted, often outweigh it.", "The gradient at Au is less sure than the known error says. Those of linear gold(I) were 11 to 38% too small, and those of square-planar gold(III) up to 1.9 mm/s off, most of all where the measured one is near zero.", "At In1, In2, In3, S1 and S2, a coarser mesh of k-points may change the gradient by up to a quarter, or by 0.04 × 10²¹ V/m² where it is small.", "Where the asymmetry is near 1, Vzz's sign and axis say little.", "The remaining notes are on the crystal's structure and ground state.", "The crystal's relaxation began in space group Pmn2_1 with 16 atoms in the primitive cell, and ended within 0.03 Å of the higher symmetry of space group Pmmn."]}, "run_times": {"this_property": ["r²SCAN+rVV10 single point with electric field gradients (16 atoms, 480 k-points): 1.7 min on 4 vCPUs (Intel Xeon).", "r²SCAN+rVV10 single point with electric field gradients on a coarser k-mesh as a check (16 atoms, 240 k-points): 59 s on 4 vCPUs (Intel Xeon).", "r²SCAN+rVV10 single point (16 atoms, 240 k-points): 28 s on 16 vCPUs (AMD EPYC).", "Together these used 18 vCPU-minutes."]}}